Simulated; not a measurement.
{"formula": "ZrGa2Al6", "space_group": "C2/m", "property": "electric field gradients and quadrupole couplings", "method": {"name": "r²SCAN", "program": "dft", "known_error": "In our tests on 74 crystals, 83 quadrupole couplings of various elements lay typically 10% from the measured ones, and within 25% four times in five, though small ones can be far off."}, "notes": ["The gradients are for atoms at rest. Vzz is the tensor's principal value of largest size. A coupling is the size of eQVzz/h, for the isotope's tabulated quadrupole moment Q (Stone, IAEA, INDC(NDS)-0833, 2021). A site's number counts its element's sites in the structure's order."], "caution": "Some of these results are doubtful; see the notes after them.", "values": {"sites": {"Zr": {"Vzz_1e21_V_per_m2": -4.95, "asymmetry": 0.15, "isotope": "91Zr", "quadrupole_coupling_size_MHz": 21.1, "highest_NQR_line_MHz": 6.3}, "Ga": {"Vzz_1e21_V_per_m2": 6.2, "asymmetry": 0.29, "isotope": "69Ga", "quadrupole_coupling_size_MHz": 25.6, "highest_NQR_line_MHz": 13.0}, "Al1": {"Vzz_1e21_V_per_m2": -1.76, "asymmetry": 0.63, "Vzz_axis": "along its bonds to Al and Zr", "isotope": "27Al", "quadrupole_coupling_size_MHz": 6.23, "highest_NQR_line_MHz": 1.75}, "Al2": {"Vzz_1e21_V_per_m2": 1.57, "asymmetry": 0.24, "Vzz_axis": "towards a neighbouring Al", "isotope": "27Al", "quadrupole_coupling_size_MHz": 5.55, "highest_NQR_line_MHz": 1.65}, "Al3": {"Vzz_1e21_V_per_m2": 1.85, "asymmetry": 1.0, "isotope": "27Al", "quadrupole_coupling_size_MHz": 6.57, "highest_NQR_line_MHz": 1.74}}}, "structure": {"cell": {"a": 9.819, "b": 3.872, "c": 8.536, "beta": 110.2}, "sites": [["Zr", "2a", 0, 0, 0], ["Ga", "4i", 0.3425, 0, 0.7589], ["Al", "4i", 0.0177, 0, 0.667], ["Al", "4i", 0.3231, 0, 0.1089], ["Al", "4i", 0.333, 0, 0.439]], "relaxed_in": "r²SCAN", "starting_structure": "a calculated one from the Alexandria database"}, "ground_state": {"method": "r²SCAN", "program": "dft", "energy_above_hull_meV_per_atom": 100, "magnetic_order": "none"}, "notes_on_the_results": {"notes": ["By Löwdin's projections, Al1's p orbital along the axis of Vzz holds 0.76 electrons, and the two across it 0.66 each on average; Al2's p orbital along the axis of Vzz holds 0.63 electrons, and the two across it 0.72 each on average; Al3's p orbital along the axis of Vzz holds 0.59 electrons, and the two across it 0.68 each on average. These counts move charge from anions to cations, so they compare only between sites with like neighbours, and to about 0.03 electron. In our tests an imbalance of under 0.2 electron followed the gradient poorly.", "At Zr and Ga, a coarser mesh of k-points may change the gradient by up to a quarter, or by 0.04 × 10²¹ V/m² where it is small.", "Where the asymmetry is near 1, Vzz's sign and axis say little."]}, "run_times": {"this_property": ["r²SCAN single point with electric field gradients, 2 runs (9 atoms): 8 s (1,458 k-points) and 21 s (2,904 k-points) on 16 vCPUs (AMD EPYC).", "r²SCAN single point (9 atoms, 675 k-points): 5 s on 16 vCPUs (AMD EPYC).", "Together these used 9.1 vCPU-minutes."]}}